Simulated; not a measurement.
{"formula": "AgBi3O2(PO4)2", "space_group": "P1", "property": "refractive index and optical absorption", "method": {"name": "r²SCAN with spin–orbit coupling, by independent particles, with the shift that would give HSE06's gap without the coupling, and without excitons, local fields or phonons", "program": "dft", "known_error": "In our tests it missed 15 measured gaps of compounds of Tl, Pb or Bi by 0.4 eV on average, mostly too low, and eight refractive indices were 4% too high."}, "notes": ["Each transition is smeared by 0.1 eV, which limits how well an onset is placed.", "The remaining notes are on the crystal's structure and ground state.", "r²SCAN puts Cu's and Ag's filled d levels too high, so such a compound's gap is typically 0.8 to 1.5 eV too narrow, and can close.", "With spin–orbit coupling a gap in r²SCAN is usually too narrow, so it needn't be nearer the real one than the gap without."], "structure": {"cell": {"a": 5.673, "b": 6.636, "c": 6.885, "alpha": 105.64, "beta": 109.56, "gamma": 99.34}, "sites": [["Ag", "1a", 0, 0, 0], ["Bi", "1a", 0.18, 0.5857, 0.072], ["Bi", "1a", 0.4304, 0.1922, 0.7336], ["Bi", "1a", 0.7499, 0.4104, 0.327], ["P", "1a", 0.3911, 0.6506, 0.6555], ["P", "1a", 0.8098, 0.9665, 0.4295], ["O", "1a", 0.2112, 0.6411, 0.4251], ["O", "1a", 0.2132, 0.5123, 0.7303], ["O", "1a", 0.3527, 0.3189, 0.064], ["O", "1a", 0.5036, 0.8876, 0.8157], ["O", "1a", 0.5965, 0.0818, 0.4408], ["O", "1a", 0.6054, 0.5406, 0.6436], ["O", "1a", 0.6696, 0.7254, 0.2754], ["O", "1a", 0.8249, 0.3502, 0.0138], ["O", "1a", 0.9751, 0.0839, 0.3334], ["O", "1a", 0.9912, 0.9746, 0.6555]], "relaxed_in": "r²SCAN", "starting_structure": "a guess, made by putting other elements into another crystal's structure, and relaxing or resizing it with learned potentials"}, "values": {"refractive_index_at_long_wavelengths": 2.06, "electronic_permittivity": 4.25, "refractive_index_at_589_nm": 2.13, "refractive_index_at_589_nm_by_polarisation": {"nearly perpendicular to the ab plane": 2.08, "at 47° from b": 2.13, "at 38° from a": 2.17}, "birefringence_at_long_wavelengths": 0.065, "birefringence_at_589_nm": 0.08, "abbe_number": 22, "onset_of_direct_absorption_at_1_per_μm_eV": 3.49, "onset_above_band_gap_eV": 0.23, "onset_of_direct_absorption_at_10_per_μm_eV": 4.28, "direct_absorption_at_589_nm_per_μm": 0, "efficiency_of_an_ideal_solar_cell_0.5_μm_thick_by_direct_absorption_percent": 1.3}, "ground_state": {"method": "r²SCAN", "program": "dft", "energy_above_hull_meV_per_atom": 5, "magnetic_order": "none"}, "notes_on_the_results": {"notes": ["Every transition is moved up by 1.09 eV, which without the coupling would make the least direct gap 3.89 eV, as in HSE06. The coupling narrows r²SCAN's least direct gap by 0.48 eV, to 2.32 eV, which the shift makes 3.41 eV. It narrows r²SCAN's band gap by 0.46 eV, and the same change turns the 3.72 eV in HSE06 into 3.26 eV.", "Some polarisation reaches 1 per μm at 3.45 eV, and at 3.67 eV all of them do, a spread of 0.23 eV. The first polarisation lies at 16° from b and the last nearly perpendicular to the ab plane, 84° apart.", "Up to 10 eV, the mean ε₂, smoothed, has a peak of 4.6 at 7.4 eV.", "Without the coupling, by the same functional and shift, absorption would reach 1 per μm at 4.02 eV, which is 0.30 eV above its band gap of 3.72 eV; the spread between polarisations would be 0.29 eV; the index at 589 nm would be 2.07; the Abbe number would be 28.4; a film's efficiency would be 0.0%."]}, "run_times": {"this_property": ["r²SCAN single point (16 atoms, 48 k-points): 19 s on 4 vCPUs (AMD EPYC).", "HSE06 single point with band energies (16 atoms, 48 k-points, bands at 5 k-points): 43 s on 16 vCPUs (AMD EPYC).", "r²SCAN+SOC single point with band energies (16 atoms, 48 k-points, with a search for the band edges over many further k-points): 28 s on 16 vCPUs (AMD EPYC).", "r²SCAN+SOC single point with independent-particle optics (16 atoms, 120 k-points, 960-point k-mesh for the optics, 98 empty bands): 27 min on 32 vCPUs (AMD EPYC).", "r²SCAN single point with independent-particle optics (16 atoms, 120 k-points, 960-point k-mesh for the optics, 49 empty bands): 4.7 min on 16 vCPUs (AMD EPYC).", "r²SCAN single point with independent-particle optics (16 atoms, 80 k-points, 49 empty bands): 10 min on 4 vCPUs (AMD EPYC).", "Together these used 16 vCPU-hours."]}}